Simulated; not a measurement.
{"formula": "SbOF3", "space_group": "P-1", "property": "point defect", "of": {"defect": "interstitial H"}, "method": {"name": "r²SCAN+rVV10 supercell at one k-point, searched from several starting structures in PBEsol, corrected for its size, and set against HSE06's band edges", "program": "VASP 6.6.1, with our DFT code for the band edges and the permittivity, and pydefect 0.10.1 for the correction"}, "notes": ["Charges from +1 to −1 were calculated, in a supercell of 60 atoms whose images lie 9.6 Å apart. There, at one mean-value k-point, away from Γ, VASP relaxed twelve defect structures with PBEsol, and then, with r²SCAN+rVV10, the best at each charge that the defect held. A relaxation stops, often at its first step in the second functional, once it is predicted to gain under 4 meV more in the first or 8 meV in the second, and that gain is counted. One that runs out of steps may have up to 50 meV left. The size correction (after Kumagai and Oba) uses a static permittivity of 2.9 to 7.2 by axis.", "Only its likeliest places were calculated, so a lower one may have been missed. Only the nearest neighbours are listed, so longer bonds may be left out. HSE06 often makes so wide a gap too narrow, by a few tenths of an eV or, in the widest, by over 2 eV, so levels may lie further from one edge or both than is given, and one just inside the true gap may be missed. The edges' error also passes into the formation energies of charged states, and of those with a shallow or localised carrier.", "The remaining notes are on the crystal's structure and ground state.", "The gap of a halide in r²SCAN+rVV10 is typically 25 to 35% too narrow, by our tests."], "caution": "The crystal's structure or ground state is in some doubt; see the notes after the results.", "structure": {"cell": {"a": 5.428, "b": 7.787, "c": 8.277, "alpha": 95.44, "beta": 115.02, "gamma": 100.42}, "sites": [["Sb", "2i", 0.0284, 0.0281, 0.2103], ["Sb", "2i", 0.0877, 0.3159, 0.5736], ["O", "2i", 0.0314, 0.7688, 0.6785], ["O", "2i", 0.1288, 0.8903, 0.3969], ["F", "2i", 0.0641, 0.8587, 0.0159], ["F", "2i", 0.184, 0.4475, 0.8003], ["F", "2i", 0.2336, 0.559, 0.5192], ["F", "2i", 0.3437, 0.1038, 0.9061], ["F", "2i", 0.4011, 0.1293, 0.2699], ["F", "2i", 0.4458, 0.2766, 0.6463]], "relaxed_in": "r²SCAN+rVV10", "starting_structure": "a calculated one from the Alexandria database"}, "values": {"host_band_gap_eV": 4.9, "stable_charges": [1, -1], "transition_levels": [{"charges": "+1/-1", "above_valence_band_eV": 3.71, "below_conduction_band_eV": 1.18}], "formation_energy_with_fermi_level_at_valence_band_top_eV": {"+1": -2.38, "0": 1.61, "-1": 5.04}, "formation_energy_with_fermi_level_in_mid_gap_eV": 0.06, "growth_for_these_energies": {"chemical_potentials_from_elements_at_0_K_eV": {"H": -1.71}, "in_equilibrium_with": ["the phases into which the crystal would decompose, in its place", "solid SbF₅ (structure by analogy)", "solid SbO₂F from our own calculations", "solid Sb₇F₂₉ from the Materials Project", "solid (H₃O)SbF₆ from the Materials Project"]}, "capture_of_a_carrier": {"charge_before": -1, "captures": "hole", "zero_phonon_line_eV": 3.43, "relaxation_energy_eV": 1.47, "mean_phonon_energy_meV": 44, "huang_rhys_factor": null, "classical_barrier_to_nonradiative_capture_eV": 0.65, "emission_peak_if_radiative_eV": 1.96, "emission_width_at_300_K_eV": 0.72}}, "ground_state": {"method": "r²SCAN+rVV10", "program": "our DFT code", "energy_above_hull_meV_per_atom": 33, "magnetic_order": "none"}, "notes_on_the_results": {"notes": ["Aligned by the mean electrostatic potential, HSE06's valence-band top lies 0.96 eV below r²SCAN+rVV10's, and its conduction-band bottom 0.39 eV above r²SCAN+rVV10's, whose gap is 3.55 eV with the supercell's settings. These values leave out spin–orbit coupling, which hardly changes the ground state's gap. Unless it is said below, a deep level stays put while those edges move, so its depth changes by that edge's shift.", "The level (+1/−1) takes more than one electron at once (negative U), and there the charge 0 lies 0.28 eV higher.", "At a charge of +1, it has 1 O at 1.00 Å. At a charge of −1, it has 1 O at 0.99 Å, and one F atom has moved 1.2 Å away from it.", "By these energies the crystal can't form from F₂ and O₂ at 1000 K and 1 bar (−1.09 eV for F and −1.10 eV for O), so, of the growths that its competing phases allow, the one that needs the least of those gases is taken, whether or not it is the best. These energies put the crystal 33 meV per atom above its competing phases of other formulas, so it is taken as level with them, which narrows the chemical potentials' range or fixes them. From H₂ gas at 1000 K and 1 bar, whatever else that would form, H⁺ costs −3.38 eV with the Fermi level at the valence-band top.", "At a charge of −1 the defect can capture a hole from the valence-band top, which frees 3.43 eV. The atoms then move, by 10.7 amu^½ Å in mass-weighted distance, and give 1.47 eV to phonons, so the emission peaks at 1.96 eV. Of that relaxation, 0.38 eV is the correction for the cell's size, mostly for the ions' polarisation beyond it. The motion and its forces are only those within the cell. By the forces that set off that motion, the phonons' mean energy is 44 meV, and so the Huang–Rhys factor is 33. That makes the band 0.60 eV wide at half its height in the cold, and 0.72 eV at 300 K. The two states' parabolas cross 0.65 eV up, which is the classical barrier to capture without light. Any error in HSE06's gap passes into these energies. This capture is at the level (0/−1), 3.43 eV above the valence-band top and 1.47 eV below the conduction-band bottom. That isn't among the levels above, since the state at a charge of 0 misses being stable by 0.28 eV where it comes nearest. In that state, with one unpaired electron and 36% of the atoms' spin on one Sb, it has 1 O at 0.97 Å. Stiff modes rule the phonons' mean energy, and far softer ones the atoms' motion, so that Huang–Rhys factor can't be trusted. The hole is taken from its band's edge, though by this method it first traps itself in this crystal, by 1.46 eV, which would lower the zero-phonon line by as much. In our tests in GaN, this method's emission peaks were 0.15 to 0.9 eV too low.", "In r²SCAN+rVV10 the lowest state at a charge of −1 came from the proton's own structure, and lies 0.22 eV below the best from the other starting structures. From +1 to that state the H stays bonded to O, and one Sb–F bond lengthens from 2.00 to 2.92 Å.", "H is bonded at −1 as it is at +1, so it isn't a hydride there, and the two electrons are on the host.", "Steam and hydrogen's other gaseous compounds are counted only as solids at 0 K, so in a crystal that hydrogen reduces easily the true formation energy is higher. With the Fermi level less than 2.38 eV above the valence-band top its energy is below zero, so it would form until it had pushed the Fermi level back.", "The remaining notes are on the crystal's structure and ground state.", "The crystal's relaxation moved far from the starting structure.", "Another structure of this formula, one built by analogy with a form of IOF₃, in space group P2_12_12_1, whose strongest bonds, judged by their lengths, form a three-dimensional network, lies 27 meV per atom below the crystal."], "on_the_method": {"known_error": "This sort of defect wasn't checked systematically, but donors' levels deeper than 0.1 eV were 0.4 eV from measured ones on average, and anion vacancies' 0.6 eV; formation energies were 0.5 eV off for Schottky and Frenkel pairs, nearly all in halides, and a like calculation of neutral oxygen vacancies was 0.8 eV off."}}, "run_times": {"this_property": ["Our DFT code, r²SCAN single point (20 atoms, 40 k-points): 17 s on 4 vCPUs (AMD EPYC).", "Our DFT code, r²SCAN single point (20 atoms, 140 k-points): 16 s on 16 vCPUs (AMD EPYC).", "Our DFT code, r²SCAN single point with band energies, 2 runs (20 atoms, 40 k-points): 8 s (bands at 14 k-points) and 24 s (bands at 128 k-points) on 16 vCPUs (AMD EPYC).", "Our DFT code, HSE06 single point with band energies (20 atoms, 18 k-points, bands at 1 k-point): 51 s on 16 vCPUs (AMD EPYC).", "Our DFT code, r²SCAN single point with band energies (20 atoms, 72 k-points, bands at 4 k-points): 8 s on 16 vCPUs (AMD EPYC).", "Our DFT code, r²SCAN DFPT Γ-point phonons, permittivity and Born charges with their ground state (20 atoms, 40 k-points, further k-points of its own for the field's response): 82 s on 16 vCPUs (Intel Xeon).", "pydefect, finite-size charge corrections, 14 runs: 2 to 3 s each on 4 vCPUs (AMD EPYC), summing to 31 s.", "Its runs, timed or not, include those on the perfect crystal, and any on an element, but not those behind its hull of competing phases."]}}